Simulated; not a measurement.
{"formula": "Si2Se3S", "space_group": "Cm", "property": "point defect", "of": {"defect": "Al on Si's site"}, "method": {"name": "HSE06 supercell at one k-point, with the atoms held where r²SCAN+rVV10 left them after a search in PBEsol, and corrected for its size", "program": "VASP 6.6.1, with our DFT code for the band gap and the permittivities, and pydefect 0.10.1 for the correction", "known_error": "Only two deep acceptors' levels were checked, which were 0.06 and 0.13 eV deeper than measured; it binds localised holes less deeply than our study in r²SCAN, by up to 2 eV in the widest gaps."}, "notes": ["Charges from +1 to −1 were calculated, in a supercell of 48 atoms whose images lie 11.5 Å apart. There, at one mean-value k-point, away from Γ, VASP relaxed eight defect structures with PBEsol, and then, with r²SCAN+rVV10, the best at each charge that the defect held. A relaxation stops, often at its first step in the second functional, once it is predicted to gain under 4 meV more in the first or 8 meV in the second, and that gain is counted. One that runs out of steps may have up to 50 meV left. The size correction (after Kumagai and Oba) uses a static permittivity of 4.0 to 8.8 by axis.", "Only the nearest neighbours are listed, so longer bonds may be left out.", "The remaining notes are on the crystal's structure and ground state.", "The gap in r²SCAN+rVV10 is typically 20 to 30% too narrow, by our tests."], "caution": "Some of these results are doubtful; see the notes after them.", "values": {"host_band_gap_eV": 2.89, "stable_charges": [0, -1], "further_charges_may_be_stable": true, "transition_levels": [{"charges": "0/-1", "above_valence_band_eV": null, "below_conduction_band_eV": null}]}, "structure": {"cell": {"a": 11.293, "b": 5.759, "c": 5.856, "beta": 121.02}, "sites": [["Si", "4b", 0, 0.2467, 0], ["Se", "2a", 0.1249, 0, 0.3472], ["Se", "2a", 0.3727, 0, 0.0863], ["Se", "2a", 0.6225, 0, 0.9012], ["S", "2a", 0.8865, 0, 0.6876]], "relaxed_in": "r²SCAN+rVV10", "starting_structure": "a calculated one from the Open Quantum Materials Database"}, "ground_state": {"method": "r²SCAN+rVV10", "program": "our DFT code", "energy_above_hull_meV_per_atom": 17, "magnetic_order": "none"}, "notes_on_the_results": {"notes": ["VASP then ran HSE06 on three of the defect's structures and on the perfect cell, with the atoms held. Those are the states that were stable in r²SCAN or might become so, and the hybrid hasn't tested any other charge. The valence-band top is the perfect cell's highest level, moved by r²SCAN's step from its k-point to the true top, and the gap of 2.9 eV is HSE06's by our DFT code.", "As the Fermi level rises through the gap, the defect's charge goes from 0 to −1. (0/−1) isn't settled: at a charge of 0, the study in r²SCAN, with self-interaction taken out, traps its hole, and the hybrid binds it less than that study does, and by under 0.6 eV if at all, on a structure from that study. It isn't known whether the defect can turn positive.", "Counting from the valence-band top, the study from r²SCAN+rVV10's energies, in the same gap, has (0/−1) at 0.97 eV. That study's energy at a charge of 0 isn't plain r²SCAN's, whose self-interaction tends to spread a carrier. The trapped hole's energy is taken from its orbital, as calculated in the same structure without that carrier.", "At a charge of −1, it has 1 S at 2.25 Å and 3 Se at 2.38 Å, where Si had 1 S at 2.14 Å and 3 Se at 2.28 Å.", "With self-interaction taken out, the study in r²SCAN traps a hole 0.97 eV from the valence-band top, at a charge of 0. Methods can differ by half an eV or more on such a carrier, even on one structure.", "At a charge of +1 at least one starting structure didn't settle, or rearranged the whole cell, and is left out.", "These further numbers aren't settled. A state at a charge of 0 isn't counted, since a carrier is bound less than in r²SCAN with its self-interaction taken out. If it is counted, then by HSE06's own states, at 0 and −1, (0/−1) lies 0.60 eV above the valence-band top.", "No starting structure put a second hole into the first one's distortion, so a state with two may lie lower than any here, which would deepen its level or add one.", "HSE06 often makes so wide a gap too narrow, by a few tenths of an eV or, in the widest, by over 2 eV, so levels may lie further from one edge or both than is given, and one just inside the true gap may be missed."]}, "run_times": {"this_property": ["Our DFT code, r²SCAN single point, 2 runs (6 atoms): 9 s (60 k-points) and 13 s (245 k-points) on 4 vCPUs (AMD EPYC).", "Our DFT code, r²SCAN single point with band energies, 3 runs (6 atoms): from 8 s (60 k-points, bands at 15 k-points) to 16 s (60 k-points, bands at 118 k-points) on 4 vCPUs (AMD EPYC), summing to 36 s.", "Our DFT code, HSE06 single point with band energies (6 atoms, 60 k-points, bands at 3 k-points): 42 s on 16 vCPUs (AMD EPYC).", "Our DFT code, r²SCAN DFPT Γ-point phonons, permittivity and Born charges with their ground state (6 atoms, 120 k-points, further k-points of its own for the field's response): 22 s on 16 vCPUs (AMD EPYC).", "pydefect, finite-size charge corrections, 18 runs: 2 to 3 s each on 4 vCPUs (AMD EPYC), summing to 40 s.", "Its runs, timed or not, include those on the perfect crystal, and the semilocal search for the defect's structures."]}}